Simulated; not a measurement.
{"formula": "TiFeIrAl", "space_group": "F-43m", "property": "Pockels effect", "method": {"name": "r²SCAN perturbation theory for χ⁽²⁾, the Raman tensors, the Born charges and the vibrations at Γ, in a clamped cell at 0 K and at low optical frequency", "program": "The DFT code, with our own scripts for combining those by Veithen, Gonze and Ghosez's formula", "known_error": "The error of these figures isn't known, since our tests against measurement counted no such run."}, "notes": ["A direction in square brackets is a lattice vector's.", "The values leave out spin–orbit coupling.", "The remaining notes are on the crystal's structure and ground state.", "In an intermetallic compound, boride, carbide or silicide of a transition metal, the gap in r²SCAN can be too wide as well as too narrow."], "caution": "Some of these results are doubtful; see the notes after them.", "structure": {"cell": {"a": 5.946}, "sites": [["Ti", "4a", 0, 0, 0], ["Fe", "4c", 0.25, 0.25, 0.25], ["Ir", "4d", 0.75, 0.75, 0.75], ["Al", "4b", 0.5, 0.5, 0.5]], "relaxed_in": "r²SCAN", "starting_structure": "a calculated one from the Open Quantum Materials Database"}, "values": {"largest_r_pm_per_V": null, "largest_n3r_pm_per_V": null, "largest_n3r_over_the_permittivity_along_the_field_pm_per_V": null}, "ground_state": {"method": "r²SCAN", "program": "dft", "energy_above_hull_meV_per_atom": 0, "magnetic_order": "none"}, "notes_on_the_results": {"notes": ["This run failed a check, so its figures are only in these notes, as calculated, and aren't given as values. In r²SCAN the least direct gap is only 0.66 eV, under our limit of 0.7 eV, below which a response of third order depends strongly on the gap, and may not be converged.", "The electrons' response keeps r²SCAN's own gap, which is about 0.6 eV on its k-mesh, though a mesh can miss the band edges. The cell is clamped, as above its acoustic resonances, so the part that a piezoelectric strain adds is left out.", "r in pm/V, with its electrons' and its ions' parts in brackets, and x, y and z along a, b and c: r₄₁ = −0.15 (−0.08, −0.07), and symmetry gives the rest.", "The largest coefficient for any polarisation of the light and direction of the field is 0.17 pm/V, for light polarised along [111] and a field along [111]. The clamped permittivity along that field is 44.7.", "Of that coefficient, taken as positive, the electrons give +0.09 pm/V and the ions +0.08. The ions' largest parts come from the vibrations at 279 cm⁻¹ (+0.13 pm/V, with its kinetic energy 60% on Ti and 37% on Fe) and 241 cm⁻¹ (−0.06 pm/V, with 42% on Fe, 39% on Ir and 14% on Ti).", "The electrons' refractive index n at low frequency is 5.334. A field E changes the refractive index n by −n³rE/2.", "The product n³r reaches 26.4 pm/V, for about the same light and field as r.", "The ratio of n³r to the clamped permittivity along the field reaches 0.59 pm/V, for about the same light and field as r."]}, "run_times": {"this_property": ["r²SCAN DFPT Raman tensors and χ⁽²⁾ with their ground state (4 atoms, 6×6×6 k-mesh, 14×14×14 k-mesh for the density and further k-points of its own for the field's response): 70 s on 16 vCPUs (AMD EPYC).", "r²SCAN DFPT Γ-point phonons, permittivity and Born charges with their ground state (4 atoms, 9×9×9 k-mesh, 14×14×14 k-mesh for the density and further k-points of its own for the field's response): 46 s on 4 vCPUs (AMD EPYC).", "Together these used 22 vCPU-minutes."]}}